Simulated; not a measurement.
{"formula": "Ba5Pt2Sn", "space_group": "I4/mcm", "property": "electric field gradients and quadrupole couplings", "method": {"name": "r²SCAN", "program": "dft", "known_error": "These runs use the DFT code's usual PAW data, as the ground state did."}, "notes": ["The gradients are for atoms at rest. Vzz is the tensor's principal value of largest size. A coupling is the size of eQVzz/h, for the isotope's tabulated quadrupole moment Q (Stone, IAEA, INDC(NDS)-0833, 2021). A site's number counts its element's sites in the structure's order.", "Spin–orbit coupling is left out, which can move the gradients at and beside Pt and Sn. In our tests it moved some heavy elements' by next to nothing, and Bi's in Bi₂Se₃ by over half.", "We haven't compared a gradient at Pt with measurement, so the known error doesn't cover it.", "The gradients are those of the magnetic state, whose order, uneven filling of the orbitals or slight distortion can give a site a gradient or an asymmetry that the structure's symmetry forbids. Where it makes a site's atoms differ, the largest is given. An NQR line leaves out the hyperfine field of that order, which would split it."], "caution": "Some of these results are doubtful; see the notes after them.", "values": {"sites": {"Ba1": {"Vzz_1e21_V_per_m2": 1.59, "asymmetry": 0.0, "isotope": "137Ba", "quadrupole_coupling_size_MHz": 9.09, "highest_NQR_line_MHz": 4.54}, "Ba2": {"Vzz_1e21_V_per_m2": 4.04, "asymmetry": 0.33, "isotope": "137Ba", "quadrupole_coupling_size_MHz": 23.0, "highest_NQR_line_MHz": 11.7}, "Pt": {"Vzz_1e21_V_per_m2": -17.6, "asymmetry": 0.15, "Vzz_axis": "at right angles to c (towards a neighbouring Pt)"}, "Sn": {"Vzz_1e21_V_per_m2": -2.16, "asymmetry": 0.0}}}, "structure": {"cell": {"a": 8.621, "c": 15.922}, "sites": [["Ba", "4c", 0, 0, 0], ["Ba", "16l", 0.1721, 0.6721, 0.1346], ["Pt", "8h", 0.3805, 0.8805, 0], ["Sn", "4a", 0, 0, 0.25]], "relaxed_in": "r²SCAN", "starting_structure": "a guess, made by putting other elements into another crystal's structure, and relaxing or resizing it with learned potentials"}, "ground_state": {"method": "r²SCAN", "program": "dft", "energy_above_hull_meV_per_atom": 23, "magnetic_order": "ferromagnetic", "kind_of_order_is_decided_in_this_method": false}, "notes_on_the_results": {"notes": ["Among the atoms of Pt, Vzz lies along 2 different directions.", "The gradient at Pt is what is left of large parts that cancel.", "At Ba1, Ba2 and Sn, a coarser mesh of k-points may change the gradient by up to a quarter, or by 0.04 × 10²¹ V/m² where it is small.", "The remaining notes are on the crystal's structure and ground state.", "The magnetic order is undecided, since the lowest states are too close to rank with confidence. DFT often gives a metal weak moments that the real one lacks, so this one's may not be real."]}, "run_times": {"this_property": ["r²SCAN single point with electric field gradients (16 atoms, 392 k-points, spin-polarised): 1.8 min on 16 vCPUs (Intel Xeon).", "r²SCAN single point with electric field gradients on a coarser k-mesh as a check (16 atoms, 144 k-points, spin-polarised): 2.9 min on 4 vCPUs (Intel Xeon).", "Together these used 40 vCPU-minutes."]}}